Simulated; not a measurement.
{"formula": "CrP2S7", "space_group": "C2", "property": "magnetic moments under pressure", "method": {"name": "r²SCAN+rVV10, from cells of slightly less and more volume with the shape and atoms relaxed, at 0 K", "program": "dft", "known_error": "In our tests of r²SCAN on three strongly magnetic metals, the net moment's fall with pressure was within 12% of the measured one in two of them, but three times too small in YFe₂, and in 29 crystals whose d ln m/d ln V was 1 or more, another meta-GGA found no magnetic order in half, and typically differed by a factor of two in the rest."}, "notes": ["Its molecules, chains or layers are only weakly bound to one another, so the modulus, and any slope per GPa, is rough.", "The remaining notes are on the crystal's structure and ground state.", "Without a U, r²SCAN+rVV10 can turn an insulating sulfide or selenide with moments into a metal, as r²SCAN did GaV₄S₈ in our tests, though most such metals had no gap in HSE06 either.", "r²SCAN+rVV10 can give a metal moments that are too large, or that the real one lacks, and can choose the wrong order."], "values": {"log_moment_slope_with_log_volume": 0.28, "hydrostatic_bulk_modulus_GPa": 16.5}, "structure": {"cell": {"a": 8.523, "b": 9.275, "c": 6.214, "beta": 97.82}, "sites": [["Cr", "2a", 0, 0, 0], ["P", "4c", 0.1953, 0.6408, 0.0801], ["S", "2a", 0, 0.5004, 0], ["S", "4c", 0.1419, 0.8216, 0.2335], ["S", "4c", 0.1575, 0.0146, 0.7165], ["S", "4c", 0.1867, 0.1679, 0.1796]], "relaxed_in": "r²SCAN+rVV10", "starting_structure": "a calculated one from the Materials Project"}, "ground_state": {"method": "r²SCAN+rVV10", "program": "dft", "energy_above_hull_meV_per_atom": 80, "magnetic_order": "ferromagnetic"}, "notes_on_the_results": {"notes": ["With 2% less and more volume (steps of 0.02 in ln V), and the shape and atoms relaxed, in the same magnetic order, the pressure changes by +0.37 and −0.29 GPa, which is a bulk modulus of 16.5 GPa. Each 1% of volume changes a by 0.08%, b by 0.21% and c by 0.69%, and the angles too.", "The integral of the spin density's size, which is 0.36 μB per atom, changes by −0.53% when squeezed and by +0.58% when stretched, so d ln m/d ln V is 0.28. The net moment doesn't change."]}, "run_times": {"this_property": ["r²SCAN+rVV10 relaxation in a fixed cell, 9 runs (10 atoms, 405 k-points, spin-polarised): from 33 s (4 steps) to 1.7 min (8 steps) on 16 vCPUs (AMD EPYC), summing to 9.4 min."]}}